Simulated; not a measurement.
{"title": "Ge₂H₆(g) → Ge₂H₅* + H*, at two neighbouring rebonded atoms at a step's foot (bare Si and bare Si) on Si(001)-2×1 with rebonded SB steps", "sort": "dissociative adsorption", "process": "epitaxy on Si from the vapour, or its doping, pretreatment or contamination", "equation": "Ge₂H₆(g) → Ge₂H₅* + H*", "surface": "Si(001)-2×1 with rebonded SB steps: a strip of the top layer, three dimers long, that repeats every eight surface spacings. The steps cross its dimer rows, and the lower terrace's first atoms are bonded to their edges. It is clean. The site is two neighbouring rebonded atoms at a step's foot (Si and Si), which are bare. In the equation, * marks a group on the surface.", "molecules": ["digermane"], "series": [{"series": "dissociative adsorption, as the face changes (reaction: Ge₂H₆(g) → Ge₂H₅* + H*; crystal: Si; cover of the other sites: none)", "what_changes": "the face", "here": "(001)-2×1 with rebonded SB steps, at two neighbouring rebonded atoms at a step's foot (bare Si and bare Si)"}, {"series": "dissociative adsorption, as the reaction changes (crystal: Si; face: (001)-2×1 with rebonded SB steps; cover of the other sites: none; at two neighbouring rebonded atoms at a step's foot (bare Si and bare Si))", "what_changes": "the reaction", "here": "Ge₂H₆(g) → Ge₂H₅* + H*"}, {"series": "dissociative adsorption, as the cover of the other sites changes (reaction: Ge₂H₆(g) → Ge₂H₅* + H*; crystal: Si; face: (001)-2×1 with rebonded SB steps; at two neighbouring rebonded atoms at a step's foot (bare Si and bare Si))", "what_changes": "the cover of the other sites", "here": "none"}, {"series": "dissociative adsorption, as the site changes (reaction: Ge₂H₆(g) → Ge₂H₅* + H*; crystal: Si; face: (001)-2×1 with rebonded SB steps; cover of the other sites: none)", "what_changes": "the site", "here": "at two neighbouring rebonded atoms at a step's foot (bare Si and bare Si)"}], "method": {"slab": "The slab has 7 atomic layers, and was built at the bulk's r²SCAN+rVV10 lattice constants. Its lowest two layers are held, as is the underside's ending of H. The top's reconstruction and cover were chosen, and weren't tested against others. For this record DFT relaxed all but the 128 held atoms of the slab's 268 (Si₂₀₄H₆₄), in a periodic cell of 15.37 by 30.75 Å at 90° (4.73 nm²) that is 25 Å high.", "dft": "Plane-wave PAW DFT in our DFT code, with a cutoff of 510 eV (around which the plane waves fade out), the single k-point (0.25, 0.25), Gaussian smearing of 0.02 eV and a dipole correction. Each gas is one molecule in a box, at the same cutoff. Structures were converged on r²SCAN+rVV10's own forces, to 0.03 eV/Å unless a doubt says otherwise, by our optimiser, in which a learned potential only chooses the next point. Each energy is then a single point with a search for lower electronic states, magnetic ones included. The values in HSE06-D3(BJ), rev-vdW-DF2 and RPBE are such single points on r²SCAN+rVV10's structures, and not those methods' own minima or saddles. RPBE has no dispersion term, so can put a state that dispersion binds, as it does a large adsorbed molecule, far too high.", "search": "Paths were searched with the potential PET-MAD (PET-MAD-S 1.6, learned from r²SCAN without spin), with D3(BJ) added. From 2 choices of reacting atoms it relaxed 112 poses with the bonds half made, tried to climb from 18 of them to saddles, and drove the bonds from 10 other starts, and found 4 paths, repeats included. 3 of the lowest paths were then tried in DFT. The record gives one that runs downhill from the gas if there is one, and otherwise the lowest, preferring those without side reactions. Each saddle has a negative curvature in DFT, and was followed down on both sides. A lower path, or another reaction altogether, may exist. Any barrier between the gas and the path's start wasn't searched for in DFT.", "zero_point_terms": "They are harmonic, from the vibrations of 15 atoms at and around the reacting bonds, with all the others held. Each is for r²SCAN+rVV10's own states, and needn't suit a method whose value is between others.", "warnings": "The optimiser's points go through the program's interface for dynamics, which can warn of a trajectory's energy whenever the search jumps to an unrelated structure. A real change of electronic state at a given structure shows against its single point, and is then listed as a doubt."}, "known_errors": ["This sort of step missed our check against measurements. Against 3 measured activation energies of hydrides' and HCl's sticking on Si(001) and Ge(001), with zero-point terms added and the lowest of our mechanisms for each, r²SCAN+rVV10 was off by 0.33 eV on average (98% of their mean size), and too low in each. On the same structures the error was 0.26 eV (77%) in HSE06-D3(BJ), 0.21 eV (62%) in rev-vdW-DF2, 0.19 eV (57%) in RPBE. An apparent activation energy of sticking is only a rough measure of the saddle's energy from the gas.", "In 94 random steps of this kind, a second search with two to four times the tries found a path more than 0.1 eV lower, or one with no barrier, in 6, where barriers averaged 1.0 eV. Six slower ones hadn't ended, and neither search can find a mechanism that wasn't among its routes.", "On our structures, mostly of non-metals, VASP's single points repeated 133 of r²SCAN+rVV10's barriers to 0.008 eV on average (1% of their mean size), and 159 reaction energies to 0.012 eV (1%). A finer k-mesh moved such values by under 0.01 eV on average (under 1%), and by 0.17 eV at most.", "Energies are electronic ones, extrapolated to no smearing, with no zero-point, thermal or entropy terms and no spin–orbit coupling. They hold for this slab and coverage, and the slab's size wasn't varied for this case."], "doubts": ["Some of these results are doubtful; see the notes after them."], "reacting_bonds": {"site_and_mechanism": "Ge₂H₅ goes to a surface Si atom and H to the other", "bonds_to_form": ["Ge270–Si24", "H271–Si23"], "bonds_to_break": ["Ge270–H271"]}, "outcome": "One saddle was found on the path.", "values": [{"quantity": "barrier", "definition": "The energy of the saddle less that of the adsorbed complex. The path itself starts 0.06 eV above the latter, and no barrier between those two was calculated.", "eV": {"r²SCAN+rVV10": 0.18, "HSE06-D3(BJ)": 0.26, "rev-vdW-DF2": 0.15, "RPBE": 0.31}, "agreement": "The slab's 3 methods with dispersion span 0.11 eV, or 61% of r²SCAN+rVV10's value.", "zero_point_term_to_add_eV": {"r²SCAN+rVV10": -0.09}}, {"quantity": "saddle's energy from the gas", "definition": "The energy of the saddle less that of the reactants apart. It's negative where the saddle lies below the gas's level.", "eV": {"r²SCAN+rVV10": -0.62, "HSE06-D3(BJ)": -0.77, "rev-vdW-DF2": -0.61, "RPBE": 0.26}, "agreement": "The slab's 3 methods with dispersion agree on the sign, and span 0.16 eV, or 26% of r²SCAN+rVV10's value. RPBE, without dispersion, has the opposite sign to r²SCAN+rVV10.", "zero_point_term_to_add_eV": {"r²SCAN+rVV10": -0.08}}, {"quantity": "reverse barrier", "definition": "The energy of the saddle less that of the path's end.", "eV": {"r²SCAN+rVV10": 2.13, "HSE06-D3(BJ)": 2.12, "rev-vdW-DF2": 1.86, "RPBE": 2.08}, "agreement": "The slab's 3 methods with dispersion span 0.27 eV, or 13% of r²SCAN+rVV10's value.", "zero_point_term_to_add_eV": {"r²SCAN+rVV10": -0.14}}, {"quantity": "adsorption energy", "definition": "The energy of the adsorbed complex less that of the reactants apart. It's negative where the gas binds, before it reacts. Only places near the reacting sites were searched.", "eV": {"r²SCAN+rVV10": -0.8, "HSE06-D3(BJ)": -1.04, "rev-vdW-DF2": -0.76, "RPBE": -0.05}, "agreement": "The slab's 3 methods with dispersion agree on the sign, and span 0.28 eV, or 35% of r²SCAN+rVV10's value. RPBE, without dispersion, has the same sign as r²SCAN+rVV10.", "zero_point_term_to_add_eV": {"r²SCAN+rVV10": 0.01}}, {"quantity": "reaction energy", "definition": "The energy of the path's end less that of the reactants apart. It's negative where the step releases energy. The product is the minimum in which this path ends, and may not be the lowest.", "eV": {"r²SCAN+rVV10": -2.75, "HSE06-D3(BJ)": -2.89, "rev-vdW-DF2": -2.47, "RPBE": -1.81}, "agreement": "The slab's 3 methods with dispersion agree on the sign, and span 0.42 eV, or 15% of r²SCAN+rVV10's value. RPBE, without dispersion, has the same sign as r²SCAN+rVV10.", "zero_point_term_to_add_eV": {"r²SCAN+rVV10": 0.06}}, {"quantity": "reaction energy to the lowest product found", "definition": "The same equation's energy, to the lowest product of a separate search over sites and conformers, which a learned potential proposed and DFT relaxed. No path to that product was calculated. This case's series take this value. Its route or site, before it relaxed: Ge₂H₅ goes to a surface Si atom and H to the other. In it Si23 is bonded to Ge270, Si54, Si55 and Si27; Si24 is bonded to H271, Si55, Si56 and Si28; Ge270 is bonded to H272, H273, Si23 and Ge269; H271 is bonded to Si24. It's also held by Si22–H276.", "eV": {"r²SCAN+rVV10": -3.07, "HSE06-D3(BJ)": -3.28, "rev-vdW-DF2": -2.8, "RPBE": -2.13}, "agreement": "The slab's 3 methods with dispersion agree on the sign, and span 0.48 eV, or 16% of r²SCAN+rVV10's value. RPBE, without dispersion, has the same sign as r²SCAN+rVV10."}], "rate_constants": {"about": "log₁₀ of rates in s⁻¹ over one saddle at one site, by harmonic transition-state theory. Each takes its method's energies, and r²SCAN+rVV10's quantum vibrations of the atoms that the zero-point terms cover, with those under 50 cm⁻¹ raised to that. The spread is that of the methods with dispersion. It isn't the whole error, since tunnelling, other paths, anharmonic motion and the other atoms' entropy are left out. None is given where a barrier is too low for the theory, or from a molecule that the method binds by under 3kT. They haven't been checked against measurements, and aren't rates of growth or etching.", "tables": [{"of": "From the gas over the saddle. It's for a free site and an ideal gas at 1 Torr, and holds while adsorbed molecules mostly desorb again. None is given where they would mostly fill the site.", "rates": [{"celsius": 800, "log10_per_second": {"r²SCAN+rVV10": 4.2, "HSE06-D3(BJ)": null, "rev-vdW-DF2": 4.1, "RPBE": 0.0}}, {"celsius": 1000, "log10_per_second": {"r²SCAN+rVV10": 3.8, "HSE06-D3(BJ)": 4.4, "rev-vdW-DF2": 3.7, "RPBE": 0.3}, "spread_in_decades": 0.7}]}, {"of": "From the adsorbed complex over the saddle. The molecule can desorb instead, so this doesn't rank gases by how readily they react.", "rates": [{"celsius": 400, "log10_per_second": {"r²SCAN+rVV10": 11.3, "HSE06-D3(BJ)": 10.7, "rev-vdW-DF2": 11.5, "RPBE": null}, "spread_in_decades": 0.8}, {"celsius": 600, "log10_per_second": {"r²SCAN+rVV10": 11.5, "HSE06-D3(BJ)": 11.0, "rev-vdW-DF2": 11.7, "RPBE": null}, "spread_in_decades": 0.7}, {"celsius": 800, "log10_per_second": {"r²SCAN+rVV10": 11.7, "HSE06-D3(BJ)": 11.3, "rev-vdW-DF2": 11.8, "RPBE": null}, "spread_in_decades": 0.5}, {"celsius": 1000, "log10_per_second": {"r²SCAN+rVV10": 11.7, "HSE06-D3(BJ)": 11.4, "rev-vdW-DF2": 11.9, "RPBE": null}, "spread_in_decades": 0.5}]}, {"of": "Backwards from the path's end over the saddle.", "rates": [{"celsius": 400, "log10_per_second": {"r²SCAN+rVV10": -2.2, "HSE06-D3(BJ)": -2.2, "rev-vdW-DF2": -0.2, "RPBE": -1.8}, "spread_in_decades": 2.0}, {"celsius": 600, "log10_per_second": {"r²SCAN+rVV10": 1.3, "HSE06-D3(BJ)": 1.3, "rev-vdW-DF2": 2.8, "RPBE": 1.6}, "spread_in_decades": 1.5}, {"celsius": 800, "log10_per_second": {"r²SCAN+rVV10": 3.5, "HSE06-D3(BJ)": 3.5, "rev-vdW-DF2": 4.8, "RPBE": 3.7}, "spread_in_decades": 1.3}, {"celsius": 1000, "log10_per_second": {"r²SCAN+rVV10": 5.0, "HSE06-D3(BJ)": 5.0, "rev-vdW-DF2": 6.1, "RPBE": 5.2}, "spread_in_decades": 1.1}]}]}, "notes": ["HSE06-D3(BJ)'s values are less sure, since the program warned of the surface before the step, the saddle, the path's end and the adsorbed complex (dispersion reference change).", "In rev-vdW-DF2 the atoms' moments differ much from r²SCAN+rVV10's in the path's end.", "In RPBE the atoms' moments differ much from r²SCAN+rVV10's in the path's end."], "states": {"about": "All of these are r²SCAN+rVV10's, unless a key names another method. An atom's number is its place in the cell, and a bonded neighbour is any atom within about 1.3 times the sum of the covalent radii, which at a saddle can be a mere contact. Energies count from the surface before the step, with any arriving gas far away. An imaginary wavenumber is from DFT's curvature along a direction that the optimiser's model gave, so its size is a lower limit. Stiff vibrations are the harmonic ones above 1300 cm⁻¹, of the atoms around the reacting bonds alone. Bader's charges are left out where their basins were doubtful, and on a slab with covalent bonds between like atoms, where their signs can mislead. Löwdin's are on another scale, and are too positive by the electrons that their orbitals miss, as their mean shows. Atoms' moments are Hirshfeld's. A slab's gap and edges are those of the whole thin slab at its k-points, surface states and underside included, so they aren't the material's own. Those points omit Γ, so they can overstate even the slab's gap, and serve only to compare states. Where a molecule has no bound empty level, its LUMO is a state of its box. The dipole is the whole cell's, and is positive where its positive end is on top.", "in_order": [{"state": "the surface before the step", "is": "a minimum", "bonded_neighbours_Å": {"Si23": "Si54 2.35, Si55 2.35, Si27 2.47", "Si24": "Si55 2.41, Si56 2.42, Si28 2.52"}, "loewdin_charges_e": {"Si23": 0.2, "Si24": -0.1, "mean of all atoms": 0.04}, "gap_eV": {"r²SCAN+rVV10": 0.39, "HSE06-D3(BJ)": 0.65}, "band_edges_from_the_vacuum_eV": {"r²SCAN+rVV10": {"highest_filled": -5.05, "lowest_empty": -4.66}, "HSE06-D3(BJ)": {"highest_filled": -5.15, "lowest_empty": -4.49}}, "dipole_e_Å": -0.39}, {"state": "the arriving gas", "is": "a molecule of Ge₂H₆", "lengths_Å": {"Ge270–H271": 1.52}, "stiff_vibrations_per_cm": [2136, 2141, 2145, 2146, 2155, 2156], "bonded_neighbours_Å": {"Ge270": "H272 1.52, H273 1.52, H271 1.52, Ge269 2.40", "H271": "Ge270 1.52"}, "loewdin_charges_e": {"Ge270": 0.28, "H271": -0.04, "mean of all atoms": 0.04}, "homo_lumo_gap_eV": {"r²SCAN+rVV10": 6.99, "HSE06-D3(BJ)": 7.16}}, {"state": "the adsorbed complex", "is": "a minimum off the path, the lowest that was found with the gas whole, which may lie at another site", "energy_eV": -0.8, "lengths_Å": {"Ge270–H271": 1.64, "H271–Si24": 1.74, "Ge270–Si24": 3.15}, "stiff_vibrations_per_cm": [1616, 2130, 2133, 2151, 2161, 2174], "bonded_neighbours_Å": {"Si24": "H271 1.74, Si55 2.37, Si56 2.38, Si28 2.50", "Ge270": "H273 1.52, H272 1.53, H271 1.64, Ge269 2.41", "H271": "Ge270 1.64, Si24 1.74"}, "loewdin_charges_e": {"Si24": 0.22, "Ge270": 0.39, "H271": -0.06, "mean of all atoms": 0.04}, "gap_eV": {"r²SCAN+rVV10": 0.34, "HSE06-D3(BJ)": 0.62}, "dipole_e_Å": 0.05, "other_bonds_since_the_reactants": "Si1–Si57, Si3–Si59 and Si24–H271 formed, and Si2–Si57 and Si4–Si59 parted"}, {"state": "the path's start", "is": "a minimum", "energy_eV": -0.74, "lengths_Å": {"Ge270–Si24": 4.14, "H271–Si23": 1.79, "Ge270–H271": 1.63}}, {"state": "the saddle", "is": "a saddle", "energy_eV": -0.62, "lengths_Å": {"Ge270–Si24": 3.26, "H271–Si23": 1.82, "Ge270–H271": 1.71}, "angles_deg": {"H271–Ge270–Si24": 71, "Ge270–H271–Si23": 150}, "imaginary_wavenumber_per_cm": 86, "stiff_vibrations_per_cm": [1640, 2066, 2109, 2129, 2138], "bonded_neighbours_Å": {"Si23": "H271 1.82, Si55 2.36, Si54 2.39, Si27 2.53", "Si24": "Si55 2.38, Si56 2.43, Si28 2.52", "Ge270": "H272 1.52, H273 1.53, H271 1.71, Ge269 2.46", "H271": "Ge270 1.71, Si23 1.82"}, "loewdin_charges_e": {"Si23": 0.15, "Si24": -0.09, "Ge270": 0.3, "H271": -0.06, "mean of all atoms": 0.04}, "gap_eV": {"r²SCAN+rVV10": 0.44, "HSE06-D3(BJ)": 0.7}, "dipole_e_Å": 0.03, "other_bonds_since_the_reactants": "Si19–H276 formed"}, {"state": "the path's end", "is": "a minimum", "energy_eV": -2.75, "lengths_Å": {"Ge270–Si24": 2.39, "H271–Si23": 1.49, "Ge270–H271": 3.91}, "stiff_vibrations_per_cm": [2095, 2098, 2111, 2136, 2148, 2161], "bonded_neighbours_Å": {"Si23": "H271 1.49, Si55 2.39, Si54 2.40, Si27 2.50", "Si24": "Si55 2.38, Si56 2.39, Si28 2.48, Ge270 2.39", "Ge270": "H272 1.53, H273 1.53, Si24 2.39, Ge269 2.42", "H271": "Si23 1.49"}, "loewdin_charges_e": {"Si23": 0.16, "Si24": 0.07, "Ge270": 0.15, "H271": -0.05, "mean of all atoms": 0.04}, "moments_muB": {"cell": 0.0, "Si21": -0.32, "Si22": 0.25, "Si1": 0.14, "Si3": -0.13}, "gap_eV": {"r²SCAN+rVV10": 0.37, "HSE06-D3(BJ)": 0.62}, "dipole_e_Å": -0.23}]}, "structures": {"about": "Positions in Å of the reacting groups and the atoms that hold them, with the vacuum along +z. The slab is periodic in its plane, so two bonded atoms may be printed a cell apart. The minima and saddles are r²SCAN+rVV10's.", "the path's start": "Si19 7.67 4.85 13.28; Si23 7.71 10.65 13.45; Si24 11.50 10.44 14.00; Si27 7.74 13.16 13.58; Si28 11.49 12.92 13.61; Si54 5.67 9.82 12.54; Si55 9.71 9.81 12.50; Si56 13.34 9.81 12.56; Ge269 6.81 7.04 15.78; Ge270 8.31 8.89 16.13; H271 7.74 10.06 15.14; H272 8.21 9.54 17.50; H273 9.75 8.69 15.69; H274 6.33 6.45 17.10; H275 5.65 7.47 14.90; H276 7.60 5.91 15.00", "the saddle": "Si19 7.68 4.90 13.38; Si23 7.75 10.59 13.50; Si24 11.38 10.44 13.89; Si27 7.76 13.12 13.58; Si28 11.47 12.94 13.61; Si54 5.69 9.81 12.57; Si55 9.67 9.83 12.36; Si56 13.33 9.80 12.58; Ge269 7.43 7.05 15.79; Ge270 9.41 8.50 15.62; H271 8.49 9.78 14.95; H272 9.94 8.75 17.03; H273 10.34 7.65 14.76; H274 7.04 6.49 17.15; H275 6.20 7.57 15.06; H276 7.79 5.69 14.97", "the path's end": "Si19 7.69 4.80 13.19; Si23 7.68 10.58 13.71; Si24 11.49 10.51 13.73; Si27 7.74 13.07 13.57; Si28 11.47 12.99 13.58; Si54 5.72 9.85 12.55; Si55 9.59 9.80 12.49; Si56 13.42 9.81 12.50; Ge269 9.76 7.95 16.27; Ge270 11.51 9.58 15.93; H271 7.72 10.09 15.12; H272 11.36 10.70 16.97; H273 12.88 8.94 16.16; H274 8.64 8.57 17.11; H275 9.17 7.52 14.93; H276 10.31 6.72 16.99"}, "notes_on_the_results": {"doubts": ["Each slab's structure was made without spin, and wasn't made again where a single point found a lower state, to keep the steps buckled. ", "The program warned of the lowest product in HSE06-D3(BJ) (dispersion reference change).", "By the adsorbed complex, Si1–Si57 formed, and Si2–Si57 and Si4–Si59 parted too. The equation doesn't show that, and the energies include it.", "The single point of the path's end has a force of 0.21 eV/Å, where the run that made its structure had 0.03. That run had no spin, and the single point has moments."]}, "run_times": ["relaxations with the learned potential PET-MAD and D3(BJ) (268 atoms): 100 s on 8 vCPUs (AMD EPYC).", "r²SCAN+rVV10 relaxation in our DFT code, with the learned potential PET-MAD choosing the steps, 12 runs (268 to 276 atoms): 208 to 1,078 s each on 16 vCPUs (AMD EPYC).", "a run of our DFT code that needed more memory, 18 runs (268 to 276 atoms): 122 to 1,011 s each on 16 vCPUs (AMD EPYC, AMD EPYC 9755, Intel Xeon).", "r²SCAN+rVV10 single point in our DFT code, with a search for lower electronic states, 15 runs (268 to 276 atoms): 359 to 2,411 s each on 32 vCPUs (AMD EPYC, Intel Xeon, Intel Xeon 6975P-C).", "search for the step's paths with the learned potential PET-MAD and D3(BJ) (276 atoms): 10,024 s on 16 vCPUs (AMD EPYC).", "r²SCAN+rVV10 relaxation of a molecule in our DFT code, with the learned potential PET-MAD choosing the steps (8 atoms): 21 s on 8 vCPUs (AMD EPYC).", "r²SCAN+rVV10 single point of a molecule in our DFT code, with a search for lower electronic states (8 atoms): 20 s on 8 vCPUs (AMD EPYC).", "r²SCAN+rVV10 search for saddles and their ends in our DFT code, with the learned potential PET-MAD choosing the steps (276 atoms): 6,464 s on 16 vCPUs (AMD EPYC).", "search for the lowest product with the learned potential PET-MAD and D3(BJ) (276 atoms): 1,206 s on 16 vCPUs (AMD EPYC).", "rev-vdW-DF2 single point in our DFT code, with a search for lower electronic states, 2 runs (268 to 276 atoms): 178 to 309 s each on 32 vCPUs (AMD EPYC, Intel Xeon 6975P-C).", "RPBE single point in our DFT code, with a search for lower electronic states, 2 runs (268 to 276 atoms): 358 to 940 s each on 16 vCPUs (AMD EPYC, AMD EPYC 9755).", "HSE06-D3(BJ) single point in our DFT code, with a search for lower electronic states (276 atoms): 69 s on one H100.", "rev-vdW-DF2 single point of a molecule in our DFT code, with a search for lower electronic states (8 atoms): 14 s on 8 vCPUs (AMD EPYC).", "RPBE single point of a molecule in our DFT code, with a search for lower electronic states (8 atoms): 6 s on 8 vCPUs (AMD EPYC).", "HSE06-D3(BJ) single point of a molecule in our DFT code, with a search for lower electronic states (8 atoms): 18 s on 8 vCPUs (AMD EPYC).", "HSE06-D3(BJ) single point in our DFT code, with a search for lower electronic states (268 atoms): 55 s on one H200.", "rev-vdW-DF2 single points on 3 structures in our DFT code, with a search for lower electronic states (276 atoms): 750 s on 32 vCPUs (AMD EPYC).", "RPBE single points on 3 structures in our DFT code, with a search for lower electronic states (276 atoms): 1,666 s on 16 vCPUs (AMD EPYC).", "HSE06-D3(BJ) single points on 3 structures in our DFT code, with a search for lower electronic states (276 atoms): 8,182 s on 32 vCPUs (AMD EPYC).", "r²SCAN+rVV10 force constants by finite differences in our DFT code, 4 runs (268 to 276 atoms): 1,181 to 4,788 s each on 16 vCPUs (AMD EPYC).", "r²SCAN+rVV10 force constants by finite differences in our DFT code (8 atoms): 106 s on 8 vCPUs (AMD EPYC)."]}